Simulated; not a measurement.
{"formula": "Cs3AcSb2O6", "space_group": "P-3m1", "property": "Bader charges", "method": {"name": "r²SCAN+rVV10, with Bader's analysis of the density", "program": "our DFT code", "known_error": "In our tests on over 100 crystals, our DFT code's and VASP's mean charges of an element differed by 0.01 e in the median, and by about 0.3 e at most, in perchlorates, where our DFT code's match a calculation with all the electrons."}, "notes": ["A Bader charge is not an oxidation state: in a salt it's usually smaller, and in an alloy it also counts how the atoms share the space.", "Our own script averages the atoms' charges, and gives any maximum of the density on a bond between two like atoms of a non-metal or metalloid to those atoms.", "The values leave out spin–orbit coupling.", "The remaining notes are on the crystal's structure and ground state.", "The gap in r²SCAN+rVV10 is typically 20 to 30% too narrow, by our tests."], "values": {"mean_charges_e": {"Cs": 0.82, "Ac": 2.32, "Sb": 1.7, "O": -1.36}, "mean_basin_volumes_Å3": {"Cs": 34.5, "Ac": 21.4, "Sb": 28.4, "O": 16.9}}, "structure": {"cell": {"a": 6.439, "c": 7.886}, "sites": [["Cs", "1a", 0, 0, 0], ["Cs", "2d", "1/3", "2/3", 0.3362], ["Ac", "1b", 0, 0, 0.5], ["Sb", "2d", "1/3", "2/3", 0.8031], ["O", "6i", 0.1805, 0.8195, 0.6857]], "relaxed_in": "r²SCAN+rVV10", "starting_structure": "a calculated one from the Alexandria database"}, "ground_state": {"method": "r²SCAN+rVV10", "program": "our DFT code", "energy_above_hull_meV_per_atom": 0, "magnetic_order": "none"}, "run_times": {"this_property": ["Our DFT code, r²SCAN+rVV10 single point with Bader charges (12 atoms, 144 k-points): 36 s on 4 vCPUs (Intel Xeon)."]}}